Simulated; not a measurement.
{"material": "amorphous SiO₂/largely crystalline HfO₂ with an oxide layer of 75% Sc and 25% Ti", "family": "dipole layers between amorphous silica and largely crystalline hafnia", "design": {"dopant": "Ti", "codopant": "Sc", "share": 75}, "added_cations_1e14_per_cm2": {"Sc": 5.44, "Ti": 1.81}, "method": "Learned potentials made this structure. NEP89 quenched the two films, and PET-MAD relaxed them, and then, with every mass set to 25 u, melted the middle of the stack at 5000 K, held it at 3200 K for 4.5 ps, cooled it to 1400 K in 9 ps and then to 100 K, and relaxed it. r²SCAN at 500 eV (PAW, Γ point, dipole correction) then relaxed it for up to 12 steps, towards 0.12 eV/Å. Atoms tagged 0 stayed where the potentials put them, and those tagged 2 moved as one body. The undoped stacks' and crystalline oxides' values were calculated beforehand in the DFT code, with the same PAW files. A threshold shift is the vacuum step of a blank, which is the same stack with a layer of HfO₂, less this stack's.", "check_against_measurements": "This method missed its check: for six elements, differences between mean shifts were 0.32 V off, where 0.25 was allowed and predicting no change gives 0.44. That supports a large change's direction, and not its size. The other quantities are unchecked. Measured with Sc alone, in other stacks: −0.05 V for a whole film of its oxide, with fixed charge taken out (Adachi et al., ECS Transactions 11(4), 157, 2007). Measured with Ti alone, in other stacks: about +0.25 V for 1 nm of its oxide (Maeng et al., Applied Physics Letters 96, 082905, 2010).", "limits": "There is no silicon channel, gate metal or fixed charge, and the layer was put at the interface by hand. The potentials have no explicit long-range electrostatics. PET-MAD's energies favour large dipoles more than r²SCAN's do, so it probably exaggerates differences between layers. The slab's free faces can set its gap. The melt's height is fixed by an assumed volume for each oxide, which the added thickness mostly repeats.", "note": "This is one small glass. Its step scatters from glass to glass by 0.6 to 1.2 V, depending on the layer, so only the mean of many is a prediction. A state's shares are as the DFT code divides it among the atoms, and another division would give other shares.", "zero_of_the_shifts": "The blank only adds HfO₂ to HfO₂, which should shift nothing, yet its vacuum step lies 0.26 ± 0.05 V from that of the stack with no layer, for an unknown cause. So the zero of these shifts is unsure by about that much, and those from the blank were mostly more negative than the measured ones. This layer's mean shift is negative from the blank and positive from the stack with no layer, so the calculation doesn't show which way it moves a threshold.", "threshold_shift_of_all_cells_V": {"mean": -0.134, "standard_error": 0.06, "cells": 128, "mean_from_the_stack_with_no_layer": 0.131}, "r2SCAN": {"vacuum_step_hafnia_less_silica_eV": -2.407, "slab_gap_eV": 2.98, "highest_filled_state_shares": {"Si": 0.03, "O": 0.95, "Hf": 0.0, "Sc": 0.02, "Ti": 0.0}, "lowest_empty_state_shares": {"Si": 0.0, "O": 0.18, "Hf": 0.03, "Sc": 0.02, "Ti": 0.77}, "threshold_shift_V": 1.786, "largest_force_left_eV_per_angstrom": 0.081, "dopants": {"Sc": {"effective_coordination_number": 4.6, "oxygen_bond_angstrom": 2.073, "share_of_its_oxygens_on_Si": 0.59, "share_of_its_oxygens_on_Hf": 0.36}, "Ti": {"effective_coordination_number": 4.34, "oxygen_bond_angstrom": 1.871, "share_of_its_oxygens_on_Si": 0.4, "share_of_its_oxygens_on_Hf": 0.5}}, "Si_O_Si_bridges": 39, "oxygens_on_one_Si": 19, "O_O_bonds": 0}, "structure_from_the_learned_potentials": {"cell_angstrom": [10.5, 10.5, 29.0], "elements": "Si O O Si Si O O O O Si O O O Si O Si O Si O O O O Si O Si Si Si Si O O Si O O O Si Si Si Si O O O O Si O O O Si O O O O O O O O Si O O O O O O O O O Si O Si O Si O Si O O O Hf O O Hf O Hf Hf Hf O O Hf Hf O Hf O O O Hf O Hf O O O O O Hf Hf O O Hf O Hf O O O O O O Hf Hf O O Hf O O O O O Hf O Hf O O O Hf O Hf O O O Hf Hf O O Hf O O O O Sc O O Sc O O Ti O O O O Sc Sc Sc Sc Ti O O O O O", "tags": "011110101110101011011100011100110011010010000101001111111101111000100001212211212121211222211211112122212211112111122122121122222212211212112121111111111111111111111", "positions_angstrom": [[6.169, 8.598, 8.546], [0.529, 3.385, 12.282], [10.066, 3.2, 9.752], [9.62, 8.392, 12.23], [7.85, 7.842, 16.597], [3.147, 6.063, 6.786], [2.945, 4.961, 10.861], [7.966, 6.501, 6.043], [5.14, 8.159, 9.778], [8.104, 5.955, 11.827], [8.229, 6.27, 16.698], [3.481, 0.656, 8.206], [3.924, 7.25, 16.278], [1.668, 5.991, 7.477], [5.733, 7.244, 14.243], [1.436, 3.488, 6.177], [9.002, 6.962, 12.722], [1.321, 2.006, 12.943], [7.749, 8.847, 8.737], [1.858, 5.771, 16.421], [5.071, 0.92, 10.23], [2.597, 7.52, 11.104], [9.06, 3.06, 6.523], [9.16, 4.525, 7.167], [2.323, 1.757, 8.394], [10.281, 4.109, 11.083], [5.447, 6.072, 13.203], [1.943, 6.151, 10.483], [2.502, 4.258, 5.164], [5.231, 5.897, 5.386], [8.655, 7.714, 9.537], [4.812, 4.742, 13.892], [0.892, 1.212, 8.915], [1.892, 6.64, 8.956], [4.22, 7.932, 11.087], [4.998, 8.102, 15.406], [6.396, 6.218, 6.53], [2.448, 7.019, 15.57], [6.425, 4.864, 7.467], [9.197, 1.808, 7.556], [6.858, 5.386, 12.711], [5.918, 7.503, 7.386], [6.14, 3.351, 6.89], [2.119, 2.193, 6.841], [5.834, 2.175, 7.96], [2.975, 2.898, 9.355], [3.899, 4.96, 5.814], [4.045, 9.249, 12.013], [10.445, 3.09, 5.583], [4.702, 3.563, 6.141], [1.025, 2.506, 14.544], [2.65, 2.351, 11.859], [0.473, 5.588, 10.835], [4.202, 9.401, 14.862], [4.872, 6.675, 11.854], [3.413, 3.429, 10.834], [8.55, 9.584, 12.502], [8.988, 0.81, 10.029], [7.493, 2.953, 6.008], [0.034, 0.934, 18.119], [8.774, 4.548, 11.483], [9.781, 8.304, 10.572], [1.546, 8.401, 15.596], [9.209, 6.753, 8.374], [0.376, 6.528, 6.556], [5.028, 0.92, 8.625], [7.68, 6.792, 10.493], [9.854, 1.72, 9.039], [5.696, 10.062, 8.125], [9.309, 6.097, 6.926], [1.32, 4.409, 7.537], [5.134, 3.969, 15.331], [7.352, 10.147, 22.018], [7.853, 8.442, 18.162], [2.099, 2.411, 23.784], [5.603, 3.783, 22.308], [8.944, 8.704, 15.822], [9.345, 0.957, 15.561], [3.854, 6.366, 23.411], [2.074, 8.845, 20.24], [2.102, 3.781, 22.311], [7.605, 1.935, 16.211], [9.102, 9.033, 22.311], [3.699, 1.17, 17.817], [5.605, 5.221, 23.835], [7.358, 2.092, 19.697], [0.564, 7.522, 19.692], [7.351, 7.621, 21.827], [0.354, 6.368, 23.411], [0.35, 7.62, 21.827], [9.102, 7.662, 23.784], [5.679, 8.836, 20.18], [2.044, 10.393, 18.032], [5.604, 10.471, 23.834], [1.976, 4.859, 18.173], [1.493, 0.503, 16.179], [7.583, 5.609, 19.164], [9.125, 3.477, 19.842], [2.1, 7.661, 23.786], [2.464, 0.612, 13.476], [2.102, 9.032, 22.312], [7.354, 6.368, 23.41], [3.847, 7.62, 21.828], [5.548, 1.116, 19.615], [0.353, 1.118, 23.409], [0.352, 10.146, 22.021], [0.344, 2.264, 19.678], [5.294, 6.555, 19.213], [2.072, 1.056, 19.728], [0.406, 8.91, 18.269], [0.349, 2.369, 21.825], [2.792, 6.954, 13.987], [0.811, 3.261, 17.806], [8.959, 4.756, 17.881], [7.158, 7.454, 19.781], [9.102, 10.471, 23.834], [3.846, 2.369, 21.825], [5.706, 4.75, 18.448], [0.354, 4.897, 22.021], [2.103, 10.47, 23.835], [1.966, 3.597, 20.154], [5.6, 2.413, 23.78], [2.381, 6.496, 19.343], [3.844, 7.904, 19.676], [2.105, 5.22, 23.836], [3.853, 1.119, 23.409], [9.1, 2.413, 23.78], [3.853, 4.896, 22.021], [5.6, 7.662, 23.782], [9.103, 3.783, 22.309], [7.163, 3.272, 17.945], [7.353, 1.119, 23.407], [3.852, 10.145, 22.021], [9.05, 0.884, 20.185], [7.632, 0.722, 18.029], [5.602, 9.033, 22.31], [3.782, 2.27, 19.598], [7.348, 2.372, 21.824], [5.678, 3.557, 20.173], [9.181, 10.043, 18.716], [9.104, 5.221, 23.834], [9.132, 8.499, 20.211], [7.354, 4.898, 22.019], [6.289, 8.396, 16.367], [6.243, 3.045, 12.79], [3.94, 2.955, 15.577], [0.004, 5.804, 18.694], [5.41, 0.008, 17.898], [4.936, 3.337, 11.306], [5.149, 1.476, 13.429], [8.941, 0.772, 11.869], [3.804, 3.957, 18.401], [5.869, 0.854, 16.163], [0.422, 8.747, 13.147], [6.588, 3.222, 14.962], [4.135, 0.804, 11.929], [4.017, 1.053, 15.047], [2.527, 8.866, 13.438], [0.01, 9.602, 15.098], [0.28, 2.08, 16.114], [5.471, 4.994, 16.514], [3.742, 9.181, 18.164], [7.852, 1.978, 12.498], [9.211, 3.319, 16.444], [0.14, 0.942, 12.487]]}, "structure_after_r2SCAN": {"cell_angstrom": [10.5, 10.5, 29.0], "elements": "Si O O Si Si O O O O Si O O O Si O Si O Si O O O O Si O Si Si Si Si O O Si O O O Si Si Si Si O O O O Si O O O Si O O O O O O O O Si O O O O O O O O O Si O Si O Si O Si O O O Hf O O Hf O Hf Hf Hf O O Hf Hf O Hf O O O Hf O Hf O O O O O Hf Hf O O Hf O Hf O O O O O O Hf Hf O O Hf O O O O O Hf O Hf O O O Hf O Hf O O O Hf Hf O O Hf O O O O Sc O O Sc O O Ti O O O O Sc Sc Sc Sc Ti O O O O O", "tags": "011110101110101011011100011100110011010010000101001111111101111000100001212211212121211222211211112122212211112111122122121122222212211212112121111111111111111111111", "positions_angstrom": [[6.169, 8.598, 8.546], [0.515, 3.398, 12.225], [10.034, 3.214, 9.727], [9.588, 8.409, 12.209], [7.825, 7.937, 16.474], [3.147, 6.063, 6.786], [2.881, 4.979, 10.873], [7.966, 6.501, 6.043], [5.116, 8.176, 9.754], [8.088, 5.97, 11.822], [8.212, 6.365, 16.571], [3.481, 0.656, 8.206], [3.877, 7.328, 16.217], [1.668, 5.991, 7.477], [5.664, 7.31, 14.162], [1.436, 3.488, 6.177], [8.994, 6.975, 12.712], [1.315, 2.033, 12.889], [7.749, 8.847, 8.737], [1.808, 5.839, 16.334], [5.095, 0.948, 10.227], [2.552, 7.554, 11.099], [9.06, 3.06, 6.523], [9.16, 4.525, 7.167], [2.323, 1.757, 8.394], [10.242, 4.13, 11.052], [5.4, 6.117, 13.14], [1.896, 6.175, 10.483], [2.502, 4.258, 5.164], [5.231, 5.897, 5.386], [8.649, 7.714, 9.526], [4.72, 4.808, 13.809], [0.892, 1.212, 8.915], [1.892, 6.64, 8.956], [4.183, 7.95, 11.042], [4.948, 8.174, 15.33], [6.396, 6.218, 6.53], [2.398, 7.104, 15.512], [6.425, 4.864, 7.467], [9.197, 1.808, 7.556], [6.826, 5.432, 12.701], [5.918, 7.503, 7.386], [6.14, 3.351, 6.89], [2.119, 2.193, 6.841], [5.834, 2.175, 7.96], [2.966, 2.919, 9.333], [3.899, 4.96, 5.814], [4.04, 9.267, 11.973], [10.445, 3.09, 5.583], [4.702, 3.563, 6.141], [1.026, 2.574, 14.48], [2.651, 2.383, 11.83], [0.416, 5.618, 10.812], [4.156, 9.477, 14.795], [4.834, 6.684, 11.78], [3.4, 3.468, 10.802], [8.512, 9.596, 12.488], [8.986, 0.817, 10.036], [7.493, 2.953, 6.008], [-0.0, 1.05, 18.0], [8.738, 4.548, 11.492], [9.77, 8.316, 10.561], [1.505, 8.483, 15.57], [9.209, 6.753, 8.374], [0.376, 6.528, 6.556], [5.028, 0.92, 8.625], [7.672, 6.797, 10.484], [9.854, 1.72, 9.039], [5.696, 10.062, 8.125], [9.309, 6.097, 6.926], [1.32, 4.409, 7.537], [5.064, 4.05, 15.237], [7.32, 10.253, 21.885], [7.836, 8.53, 18.041], [2.067, 2.517, 23.65], [5.571, 3.889, 22.175], [8.914, 8.824, 15.722], [9.32, 1.046, 15.473], [3.822, 6.472, 23.278], [2.047, 8.96, 20.107], [2.07, 3.887, 22.177], [7.562, 2.036, 16.089], [9.07, 9.139, 22.178], [3.656, 1.269, 17.697], [5.573, 5.327, 23.701], [7.324, 2.2, 19.569], [0.525, 7.639, 19.563], [7.319, 7.727, 21.693], [0.322, 6.474, 23.278], [0.318, 7.726, 21.693], [9.07, 7.768, 23.651], [5.649, 8.946, 20.046], [2.01, 10.489, 17.923], [5.572, 10.577, 23.7], [1.937, 4.962, 18.091], [1.464, 0.594, 16.085], [7.557, 5.716, 19.032], [9.076, 3.585, 19.736], [2.068, 7.767, 23.653], [2.426, 0.636, 13.42], [2.07, 9.138, 22.179], [7.322, 6.474, 23.277], [3.815, 7.726, 21.694], [5.511, 1.227, 19.489], [0.321, 1.224, 23.275], [0.32, 10.252, 21.887], [0.301, 2.372, 19.556], [5.271, 6.667, 19.082], [2.028, 1.174, 19.61], [0.368, 9.023, 18.152], [0.317, 2.475, 21.691], [2.735, 7.028, 13.932], [0.712, 3.403, 17.715], [8.942, 4.857, 17.755], [7.128, 7.553, 19.647], [9.07, 10.577, 23.701], [3.814, 2.475, 21.692], [5.675, 4.857, 18.327], [0.322, 5.003, 21.888], [2.071, 10.576, 23.702], [1.919, 3.712, 20.035], [5.568, 2.519, 23.646], [2.345, 6.618, 19.214], [3.817, 8.01, 19.539], [2.073, 5.326, 23.702], [3.821, 1.225, 23.276], [9.068, 2.519, 23.647], [3.821, 5.002, 21.887], [5.568, 7.768, 23.649], [9.071, 3.889, 22.175], [7.131, 3.375, 17.819], [7.321, 1.225, 23.274], [3.82, 10.251, 21.888], [9.015, 0.984, 20.062], [7.592, 0.826, 17.909], [5.57, 9.139, 22.176], [3.75, 2.364, 19.462], [7.316, 2.478, 21.69], [5.653, 3.664, 20.05], [9.142, 10.154, 18.579], [9.072, 5.327, 23.701], [9.097, 8.624, 20.087], [7.322, 5.004, 21.885], [6.258, 8.472, 16.268], [6.229, 3.098, 12.713], [3.884, 3.035, 15.514], [-0.037, 5.919, 18.602], [5.383, 0.094, 17.785], [4.932, 3.42, 11.236], [5.094, 1.56, 13.368], [8.912, 0.791, 11.872], [3.768, 4.062, 18.301], [5.825, 0.957, 16.07], [0.399, 8.782, 13.1], [6.524, 3.317, 14.872], [4.116, 0.817, 11.882], [3.958, 1.13, 14.984], [2.496, 8.909, 13.34], [0.005, 9.704, 15.005], [0.23, 2.177, 16.026], [5.419, 5.091, 16.406], [3.715, 9.289, 18.042], [7.834, 1.989, 12.545], [9.156, 3.415, 16.309], [0.112, 0.964, 12.492]]}, "run_times": ["melt and quench of 2 cells with the learned potential PET-MAD, 64 runs (165 atoms): 2,443 to 5,454 s each on 4 vCPUs (AMD EPYC, Intel Xeon).", "r²SCAN relaxation, 128 runs (165 atoms): 82 to 1,142 s each on 16 vCPUs (AMD EPYC, Intel Xeon).", "HSE06 single point, 4 runs (165 atoms): 401 to 666 s each on 16 vCPUs (AMD EPYC)."]}